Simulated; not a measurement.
{"formula": "AgMnO2", "space_group": "C2/m", "property": "magnetic ordering temperature, exchange couplings and magnons", "method": {"name": "r²SCAN linear response, with a classical Monte Carlo", "program": "The DFT code and UppASD 6.0.2"}, "notes": ["The spins are turned slightly, with all the electrons free to relax, and the energy is mapped on E = −Σ J e·e over pairs of unit vectors, so a positive J favours parallel spins.", "The response leaves out the U with which the crystal was relaxed.", "The Curie–Weiss temperature is much rougher than an ordering temperature, and can have the wrong sign where couplings compete.", "A coupling's neighbours are the number of such pairs that an atom of its first site has, on average.", "With the same couplings, quantum spins S would have mean-field and Curie–Weiss temperatures (S + 1)/S times as large as these classical ones.", "The remaining notes are on the crystal's structure and ground state.", "In our tests on oxides, the gap in r²SCAN with a U missed measured ones by 0.5 eV on average, and was about as often too wide as too narrow.", "r²SCAN+U can choose the wrong magnetic order, or give one to a crystal that really has none."], "caution": "Some of these results are doubtful; see the notes after them.", "structure": {"cell": {"a": 5.595, "b": 2.901, "c": 6.348, "beta": 101.94}, "sites": [["Ag", "2a", 0, 0, 0], ["Mn", "2d", 0, 0.5, 0.5], ["O", "4i", 0.099, 0, 0.3353]], "relaxed_in": "r²SCAN+U (U = 1.7 eV on Mn)", "starting_structure": "a calculated one from the Materials Cloud three-dimensional crystals database, as copied in the data set Massive Atomic Diversity"}, "values": {"neel_temperature_K": 52, "mean_field_temperature_K": 174, "curie_weiss_temperature_K": -183, "model_keeps_the_order": null, "magnon_bandwidth_meV": null, "mean_spins_with_what_they_induce_μB": {"Mn": 3.95}, "chief_couplings": [{"pair": "Mn–Mn", "distance_Å": 2.9, "neighbours": 2, "spins": "opposed", "J_meV": -20.5}, {"pair": "Mn–Mn", "distance_Å": 3.15, "neighbours": 2, "spins": "opposed", "J_meV": -1.5}, {"pair": "Mn–Mn", "distance_Å": 3.15, "neighbours": 2, "spins": "parallel", "J_meV": -0.4}, {"pair": "Mn–Mn", "distance_Å": 5.59, "neighbours": 2, "spins": "opposed", "J_meV": -1.1}, {"pair": "Mn–Mn", "distance_Å": 6.3, "neighbours": 4, "spins": "parallel", "J_meV": 0.6}, {"pair": "Mn–Mn", "distance_Å": 6.55, "neighbours": 4, "spins": "half opposed", "J_meV": -0.28}]}, "ground_state": {"method": "r²SCAN+U", "program": "dft", "energy_above_hull_meV_per_atom": 0, "magnetic_order": "antiferromagnetic"}, "notes_on_the_results": {"notes": ["In this calculation it is an insulator.", "All of one atom's couplings add up to: Mn +47.1 meV. In such a sum each counts as positive where it favours this order. The model fades them out between 7 and 14 Å, and each sum is of the faded ones, though the chief couplings are given whole. Pairs that the crystal's symmetry relates have different couplings in this order, which no Heisenberg model on a rigid lattice would give. The couplings are therefore averaged for all but the magnons, and then add up to: Mn +45.0 meV. In the model, parallel spins lie 46 meV per spin above this order, with the structure held.", "Cooled in UppASD, the model ends in a collinear state that may be only another domain of the calculated order, 0.05 meV per spin below this order. That gain is 0.2% of the cooled state's energy. In that state the Mn–Mn pairs at 6.55 Å that are opposed in this order have a mean cosine of +1.00, and the Mn–Mn pairs at 6.55 Å that are parallel in this order have a mean cosine of −1.00.", "In a classical Monte Carlo (UppASD) the cooled state orders at 52 K, against 174 K in mean field. That state may not be the calculated order, but is nearly level with it and has no net moment either, so its temperatures are taken for the crystal's. In one direction its order has next to no stiffness, since its layers or chains are hardly coupled or since couplings cancel, and a lone layer or chain of such spins never quite orders. So the Monte Carlo's figure is only an estimate: the temperature at which the order spreads across the finite sample that was simulated, or across one of its layers. Whether and where the real crystal orders would depend on its anisotropy and on quantum fluctuations, which are left out.", "The response is on a k-mesh of 330 points, with a smearing of 0.05 eV.", "For Cr, Mn, Fe and Ni, r²SCAN's couplings are usually too strong (judging by Alaei et al., arXiv:2504.15764). Classical spins order too low, which partly hides that in the temperature.", "The remaining notes are on the crystal's structure and ground state.", "In its magnetic order, a distortion strains the crystal by up to 0.3%, which is averaged out in the structure that is given."]}, "run_times": {"this_property": ["r²SCAN single point (8 atoms, 168 k-points, spin-polarised, light settings): 28 s on 4 vCPUs (AMD EPYC).", "r²SCAN single point with exchange couplings (8 atoms, 330 k-points, spin-polarised): 2.0 min on 16 vCPUs (Intel Xeon).", "UppASD, classical Heisenberg Monte Carlo temperature scan with the model's ground state and spin waves (2 spins and 226 couplings per cell, supercells of some thousands of spins): 6.1 min on 2 vCPUs (Intel Xeon).", "Together these used 47 vCPU-minutes."]}}